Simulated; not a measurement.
{"formula": "AlP", "space_group": "F-43m", "property": "the electronic and static permittivities, Born charges and optical vibrations at Γ", "method": {"name": "the dielectric response, starting from the crystal as relaxed in HSEsol", "program": "our DFT code", "run_in": "HSEsol", "as_run": ["Our DFT code calculated the response to a field and the vibrations at Γ by perturbation theory in HSEsol, for the relaxed crystal."], "by_quantity": ["birefringence: HSEsol, of the electrons alone, at long wavelengths; in size", "refractive index: HSEsol, of the electrons alone, at long wavelengths"], "in_general": "Perturbation theory gives the electronic permittivity and, except in most magnets, the Born charges. Where it can't take the ground state's functional, another stands in. Harmonic vibrations give the ions' part. Against measurements, r²SCAN's electronic permittivity was typically 5% off (HSE06's 2%), at worst 31% high or 66% low, and the top frequency 3%. Across 120 crystals, r²SCAN's static permittivity was typically 4% off below 20, and 21% above. Our DFT code gives the electrons' response and force constants. A repeat uses VASP. Our own scripts take slopes where runs give only forces or Berry phases, impose symmetry and sum rules, find the modes, and apply Gonze and Lee's formulas."}, "notes": ["Our DFT code calculated the response to a field and the vibrations at Γ by perturbation theory in HSEsol, for the relaxed crystal."], "values": {"electronic_permittivity": 7.31, "static_permittivity": 9.4, "refractive_index": 2.703, "birefringence": 0, "lowest_optical_vibration_at_Γ_in_cm⁻¹": 448, "highest_vibration_at_Γ_without_the_longitudinal_shift_in_cm⁻¹": 448, "highest_vibration_at_Γ_with_the_longitudinal_shift_in_cm⁻¹": 509}, "structure": {"cell": {"a": 5.454}, "sites": [["Al", "4a", 0, 0, 0], ["P", "4c", 0.25, 0.25, 0.25]], "relaxed_in": "HSEsol", "starting_structure": "a measured one from the Crystallography Open Database"}, "notes_on_the_results": {"notes": ["Electronic permittivity ε∞, with the ions held: 7.31. Well below the gap and above the vibrations, the mean gives a refractive index of 2.703.", "Born charges in e, as means over directions: Al +2.25, P −2.25.", "Static permittivity, with the ions free and the cell held: 9.43. The ions' part comes from the vibration at 448 cm⁻¹, whose kinetic energy is 53% Al and 47% P.", "Optical vibrations at Γ, without the longitudinal shift, in cm⁻¹: 448* (×3). Those marked * are infrared-active. With the field that a long polar wave brings, the highest frequency in any direction is 509 cm⁻¹."]}, "run_times": {"this_calculation": ["Our DFT code, HSEsol DFPT Γ-point phonons with their ground state (2 atoms, 6×6×6 k-mesh): 13 s on 16 vCPUs (Intel Xeon).", "Our DFT code, HSEsol single point (2 atoms, 4×4×4 k-mesh): 2 s on 16 vCPUs (Intel Xeon).", "Our DFT code, HSEsol DFPT permittivity and Born charges with their ground state (2 atoms, 4×4×4 k-mesh, 6×6×6 k-mesh for the field's response in a reduced basis, 3×3×3 k-mesh for the exact exchange in that response): 14 s on 16 vCPUs (Intel Xeon).", "Together these used 7.7 vCPU-minutes."]}}